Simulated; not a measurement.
{"formula": "Cu3SbSe4", "space_group": "Pmn2_1", "property": "Mössbauer parameters", "of": {"nucleus": "121Sb"}, "method": {"name": "r²SCAN", "program": "dft", "known_error": "In our tests its isomer shifts missed 16 measured ones by 0.5 mm/s on average, and its quadrupole couplings missed 83 measured ones of various elements, three of them Sb's, by 10% in the median."}, "notes": ["The parameters are for atoms at rest. Velocities are for the γ ray of 37.13 keV. The coupling is eQVzz, for the ground level's tabulated quadrupole moment Q of −543 mb (Stone, IAEA, INDC(NDS)-0833, 2021).", "The isomer shift is against InSb, from the density at the nucleus by a straight line that is fitted to the measured shifts of 16 sites. In our tests that line put InSb itself at +0.47 mm/s, and not at zero. How well it ranks similar crystals hasn't been tested.", "Spin–orbit coupling is left out, which can move the gradients at and beside Sb. In our tests it moved some heavy elements' by next to nothing, and Bi's in Bi₂Se₃ by over half.", "Where the asymmetry is near 1, the signs and Vzz's axis say little.", "The remaining notes are on the crystal's structure and ground state.", "r²SCAN puts Cu's and Ag's filled d levels too high, so such a compound's gap is typically 0.6 to 1.1 eV too narrow, and can close."], "values": {"sites": {"Sb": {"isomer_shift_mm_per_s": -1.97, "quadrupole_coupling_mm_per_s": -0.44, "Vzz_1e21_V_per_m2": 1.01, "asymmetry": 0.81, "Vzz_axis": "at 90° to its shortest bond (to Se)"}}}, "structure": {"cell": {"a": 7.97, "b": 6.885, "c": 6.592}, "sites": [["Cu", "2a", 0, 0.1654, 0], ["Cu", "4b", 0.2494, 0.6694, -0.0019], ["Sb", "2a", 0, 0.8341, 0.5003], ["Se", "2a", 0, 0.1862, 0.6352], ["Se", "2a", 0, 0.8315, 0.1051], ["Se", "4b", 0.2353, 0.3446, 0.1341]], "relaxed_in": "r²SCAN", "starting_structure": "a calculated one from the Alexandria database"}, "ground_state": {"method": "r²SCAN", "program": "dft", "energy_above_hull_meV_per_atom": 10, "magnetic_order": "none"}, "notes_on_the_results": {"notes": ["By Löwdin's projections, Sb's valence shell holds 1.63 s and 2.59 p electrons, of which the p orbital along the axis of Vzz holds 0.86 electrons, and the two across it 0.87 each on average. These counts move charge from anions to cations, so they compare only between sites with like neighbours, and to about 0.03 electron. In our tests an imbalance of under 0.2 electron followed the gradient poorly. In a few test crystals an s electron was worth about −19 mm/s of shift, and a p electron +1.", "The remaining notes are on the crystal's structure and ground state.", "The crystal lies 10 meV per atom above another structure of this formula, a measured one (COD 8104120) in space group I-42m."]}, "run_times": {"this_property": ["r²SCAN single point with electric field gradients, 2 runs (16 atoms): 34 s (240 k-points) and 58 s (504 k-points) on 16 vCPUs (AMD EPYC).", "r²SCAN single point (16 atoms, 240 k-points): 43 s on 16 vCPUs (AMD EPYC).", "Together these used 36 vCPU-minutes."]}}